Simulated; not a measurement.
{"formula": "K4IBr3", "space_group": "Cmmm", "property": "electric field gradients and quadrupole couplings", "method": {"name": "r²SCAN+rVV10", "program": "dft", "known_error": "In our tests on 74 crystals, 83 quadrupole couplings of various elements lay typically 10% from the measured ones, and within 25% four times in five, though small ones can be far off."}, "notes": ["The gradients are for atoms at rest. Vzz is the tensor's principal value of largest size. A coupling is the size of eQVzz/h, for the isotope's tabulated quadrupole moment Q (Stone, IAEA, INDC(NDS)-0833, 2021). A site's number counts its element's sites in the structure's order.", "Spin–orbit coupling is left out, which can move the gradients at and beside I. In our tests it moved some heavy elements' by next to nothing, and Bi's in Bi₂Se₃ by over half.", "The remaining notes are on the crystal's structure and ground state.", "The gap of a halide in r²SCAN+rVV10 is typically 25 to 35% too narrow, by our tests.", "With spin–orbit coupling a gap in r²SCAN+rVV10 is usually too narrow, so it needn't be nearer the real one than the gap without."], "caution": "Some of these results are doubtful; see the notes after them.", "values": {"sites": {"K1": {"Vzz_1e21_V_per_m2": 0.25, "asymmetry": 0.29, "isotope": "39K", "quadrupole_coupling_size_MHz": 0.369, "highest_NQR_line_MHz": 0.187}, "K2": {"Vzz_1e21_V_per_m2": -0.25, "asymmetry": 0.08, "isotope": "39K", "quadrupole_coupling_size_MHz": 0.363, "highest_NQR_line_MHz": 0.182}, "I": {"Vzz_1e21_V_per_m2": -1.61, "asymmetry": 0.9, "isotope": "127I", "quadrupole_coupling_size_MHz": 26.9, "highest_NQR_line_MHz": 7.22}, "Br1": {"Vzz_1e21_V_per_m2": -0.95, "asymmetry": 0.88, "Vzz_axis": "along a", "isotope": "79Br", "quadrupole_coupling_size_MHz": 7.09, "highest_NQR_line_MHz": 3.97}, "Br2": {"Vzz_1e21_V_per_m2": 1.37, "asymmetry": 0.97, "isotope": "79Br", "quadrupole_coupling_size_MHz": 10.2, "highest_NQR_line_MHz": 5.86}}}, "structure": {"cell": {"a": 9.424, "b": 13.326, "c": 4.71}, "sites": [["K", "4g", 0.2378, 0, 0], ["K", "4j", 0, 0.2441, 0.5], ["I", "2c", 0.5, 0, 0.5], ["Br", "2d", 0, 0, 0.5], ["Br", "4e", 0.25, 0.25, 0]], "relaxed_in": "r²SCAN+rVV10", "starting_structure": "a calculated one from the Alexandria database"}, "ground_state": {"method": "r²SCAN+rVV10", "program": "dft", "energy_above_hull_meV_per_atom": 8, "magnetic_order": "none"}, "notes_on_the_results": {"notes": ["By Löwdin's projections, Br1's p orbital along the axis of Vzz holds 1.93 electrons, and the two across it 1.93 each on average; Br2's p orbital along the axis of Vzz holds 1.93 electrons, and the two across it 1.93 each on average. These counts move charge from anions to cations, so they compare only between sites with like neighbours, and to about 0.03 electron. In our tests an imbalance of under 0.2 electron followed the gradient poorly.", "Where the asymmetry is near 1, Vzz's sign and axis say little."]}, "run_times": {"this_property": ["r²SCAN+rVV10 single point with electric field gradients (8 atoms, 120 k-points): 14 s on 4 vCPUs (AMD EPYC).", "r²SCAN+rVV10 single point (8 atoms, 120 k-points): 15 s on 4 vCPUs (AMD EPYC).", "Together these used 1.9 vCPU-minutes."]}}